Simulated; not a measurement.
{"formula": "YBiO4", "space_group": "P2/c", "property": "point defect", "of": {"defect": "W on Bi's site"}, "method": {"name": "r²SCAN supercell at one k-point, searched from several starting structures in PBEsol, relaxed in VASP, given its energies by single points in our DFT code, corrected for its size, and set against HSE06's band edges", "program": "VASP 6.6.1 for the supercells' structures, with our DFT code for their energies, our DFT code for the band edges and the permittivity, and pydefect 0.10.1 for the correction", "known_error": "Twenty donors' levels were 0.15 eV from measured ones on average, but the seven deeper than 0.1 eV were 0.4 off and the worst 1.4; formation energies were 0.5 eV off for Schottky and Frenkel pairs, nearly all in halides, and a like calculation of neutral oxygen vacancies was 0.8 eV off. All those tests but the oxygen vacancies' had VASP's energies for the supercells, and not our DFT code's. The cells weren't relaxed again in our DFT code, which would usually change the energies only slightly."}, "notes": ["Charges from +1 to −1 were calculated, in a supercell of 72 atoms whose images lie 9.6 Å apart. There, at one mean-value k-point, away from Γ, VASP relaxed eleven defect structures with PBEsol, and then, with r²SCAN, the best at each charge that the defect held. A relaxation stops, often at its first step in the second functional, once it is predicted to gain under 4 meV more in the first or 8 meV in the second, and that gain is counted. One that runs out of steps may have up to 50 meV left. The size correction (after Kumagai and Oba) uses a static permittivity of 18 to 32 by axis.", "Only the nearest neighbours are listed, so longer bonds may be left out.", "Spin–orbit coupling is left out, though it is strong in the 5d shell of W, so any level or spin that involves that shell is less sure.", "The remaining notes are on the crystal's structure and ground state.", "The gap in r²SCAN is typically 20 to 30% too narrow, by our tests."], "caution": "Some of these results are doubtful; see the notes after them.", "values": {"host_band_gap_eV": 2.16, "stable_charges": [1, 0], "further_charges_may_be_stable": true, "transition_levels": [{"charges": "+1/0", "above_valence_band_eV": 2.15, "below_conduction_band_eV": 0.01, "kind": "shallow donor"}], "formation_energy_with_fermi_level_at_valence_band_top_eV": {"+1": -1.72, "0": 0.43}, "formation_energy_with_fermi_level_in_mid_gap_eV": -0.64, "growth_for_these_energies": {"chemical_potentials_from_elements_at_0_K_eV": {"W": -9.78, "Bi": -3.06}, "in_equilibrium_with": ["solid Y₃BiO₇ (structure by analogy)", "solid Bi₄O₇ from the Materials Project", "solid Y₂WO₆ from the Materials Project"]}}, "structure": {"cell": {"a": 5.251, "b": 5.509, "c": 5.469, "beta": 94.39}, "sites": [["Y", "2e", 0, 0.2341, 0.25], ["Bi", "2f", 0.5, 0.7147, 0.25], ["O", "4g", 0.2442, 0.0593, 0.5709], ["O", "4g", 0.2529, 0.4508, 0.9779]], "relaxed_in": "r²SCAN", "starting_structure": "a calculated one, made by putting other elements into a structure from the Materials Project or the Crystallography Open Database and relaxing it with the learned potential PET-OMat"}, "ground_state": {"method": "r²SCAN", "program": "our DFT code", "energy_above_hull_meV_per_atom": 0, "magnetic_order": "none"}, "notes_on_the_results": {"notes": ["Aligned by the mean electrostatic potential, HSE06's valence-band top lies 0.81 eV below r²SCAN's, and its conduction-band bottom 0.22 eV above r²SCAN's, whose gap is 1.12 eV with the supercell's settings. These values leave out spin–orbit coupling, which widens the ground state's gap by 0.03 eV. Unless it is said below, a deep level stays put while those edges move, so its depth changes by that edge's shift.", "The formation energies and levels are from single points in our DFT code with r²SCAN, at the same k-point, on the structures that VASP relaxed: the perfect cell's and the defect's at charges of +1 and −1. The elements' energies are our DFT code's too, as the chemical potentials are. The structures, the spins, the orbitals that decide which states count and the band masses are VASP's. So are r²SCAN's own gap and band edges above.", "The level (+1/0) is shallow: no deeper state of its electron was found by a search that began in PBEsol, and a hydrogen-like model with a calculated band mass of 0.4 free-electron masses binds it by roughly 0.011 eV.", "At a charge of +1, it has 6 O at 1.81 to 2.31 Å, where Bi had 6 O at 2.03 to 2.39 Å.", "By these energies the crystal can't form from O₂ at 1000 K and 1 bar (−1.10 eV for O), so the growth that needs the least of that gas is taken, whether or not it is the best.", "Where W has a partly filled d or f shell, its levels are less sure, since r²SCAN misplaces such a shell. At a charge of −1 the extra electrons spread widely from each of the search's usual starting structures that settled in PBEsol, whose conduction band lies too low. So four distorted starting structures were relaxed again at a k-point where that band lies 0.30 eV higher. None gave a settled structure with those electrons localised in the gap. A DX centre isn't ruled out.", "With the Fermi level at the valence-band top, the formation energy is 3.60 eV at a charge of −1. By these runs that charge is never stable, and in a larger cell the defect may not keep it.", "With the Fermi level less than 1.72 eV above the valence-band top its energy is below zero, so it would form until it had pushed the Fermi level back."]}, "run_times": {"this_property": ["Our DFT code, r²SCAN single point, 4 runs: from 5 s (12 atoms, 60 k-points) to 49 s (72 atoms, 1 k-point, charged cell) on 4 vCPUs (Intel Xeon), summing to 2.0 min.", "Our DFT code, HSE06 single point with band energies (12 atoms, 90 k-points, bands at 1 k-point): 70 s on 16 vCPUs (AMD EPYC).", "Our DFT code, r²SCAN single point with band energies (12 atoms, 126 k-points, bands at 4 k-points): 10 s on 4 vCPUs (AMD EPYC).", "Our DFT code, r²SCAN DFPT Γ-point phonons, permittivity and Born charges with their ground state (12 atoms, 150 k-points, further k-points of its own for the field's response): 2.1 min on 16 vCPUs (AMD EPYC).", "pydefect, finite-size charge corrections, 16 runs: 2 to 5 s each on 4 vCPUs, summing to 42 s.", "Its runs, timed or not, include those on the perfect crystal, and any on an element, but not those behind its hull of competing phases."]}}